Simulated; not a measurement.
{"formula": "RaMgS2", "space_group": "Pmmn", "property": "spin–orbit splittings at the band edges", "method": {"name": "r²SCAN with spin–orbit coupling", "program": "dft", "known_error": "In our tests on 11 semiconductors with no atom heavier than tellurium, r²SCAN's split-off energies were typically 5% under the measured ones (in Carrier and Wei, arXiv:cond-mat/0403409), while its gaps are usually too narrow, and its spin splittings have had only one test against measurement (Sakano et al., arXiv:1205.3005)."}, "notes": ["The bands, and so the gap, were made self-consistent with spin–orbit coupling, with no atom moved.", "The crystal has an inversion, which with time reversal keeps every level twofold, so no band's spins are split.", "The remaining notes are on the crystal's structure and ground state.", "Nearly all the compounds of Ra from which the hull is built are copies of like elements' compounds, so a missing competing phase is likelier than usual.", "The gap in r²SCAN+rVV10 is typically 20 to 30% too narrow, by our tests."], "structure": {"origin_choice": 2, "cell": {"a": 4.374, "b": 5.07, "c": 9.525}, "sites": [["Ra", "2a", 0.25, 0.25, 0.18], ["Mg", "2a", 0.25, 0.25, 0.5864], ["S", "2a", 0.25, 0.25, 0.8445], ["S", "2b", 0.25, 0.75, 0.5487]], "relaxed_in": "r²SCAN+rVV10", "starting_structure": "a guess, made by putting other elements into another crystal's structure, with its cell estimated from like compounds, by learned potentials and a fit to DFT's volumes"}, "values": {"r²SCAN_gap_without_the_coupling_eV": 2.9, "r²SCAN_gap_with_the_coupling_eV": 2.89, "valence_top_at": "Γ", "conduction_bottom_at": "Γ", "valence_spin_splitting_meV": 0, "valence_spin_splitting_coefficient_α_eV_Å": 0, "conduction_spin_splitting_meV": 0, "conduction_spin_splitting_coefficient_α_eV_Å": 0}, "ground_state": {"method": "r²SCAN+rVV10", "program": "dft", "energy_above_hull_meV_per_atom": 3, "magnetic_order": "none"}, "notes_on_the_results": {"notes": ["Without the coupling, neither edge is a threefold level that lies clear of the other bands, so no split-off energy is given."]}, "run_times": {"this_property": ["r²SCAN single point, 2 runs (8 atoms): 8 s (48 k-points) and 14 s (180 k-points) on 4 vCPUs (Intel Xeon).", "r²SCAN single point with band energies, 3 runs (8 atoms, 48 k-points): from 9 s (bands at 10 k-points) to 24 s (bands at 86 k-points) on 4 vCPUs (Intel Xeon), summing to 44 s.", "r²SCAN+SOC single point with band energies (8 atoms, 48 k-points, with a search for the band edges over many further k-points): 2.0 min on 16 vCPUs (Intel Xeon).", "Together these used 36 vCPU-minutes."]}}